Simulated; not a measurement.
{"formula": "YAl2N3", "space_group": "Cmc2_1", "property": "Seebeck coefficient against doping and temperature", "of": {"carriers": "holes"}, "method": {"name": "Boltzmann equation at a constant relaxation time, on r²SCAN's bands with spin–orbit coupling", "program": "The DFT code and BoltzTraP2 26.3.1", "known_error": "In our only tests with gaps over 1 eV in r²SCAN, on three oxides and TiCoSb, whose gaps reach 2.2 eV, it fell short of all 14 measured coefficients, typically by a third."}, "notes": ["BoltzTraP2 interpolated the bands from 149 k-points that symmetry leaves distinct, and misses further points near the edges by about 1 meV.", "Each mass is that of one parabolic band with as many holes and the same conductivity or Seebeck coefficient.", "The values without an axis are for grains of all orientations side by side.", "While one sign of carrier conducts, the coefficient depends on how the relaxation time changes with energy, and not on its length. The second set of values has scattering in proportion to the density of states, which in doped crystals missed measurements by more, nearly always falling short, and sometimes had the wrong sign.", "Doping only moves the Fermi level in the static crystal's bands, which is crude at 10²¹ per cm³. Phonon drag and polarons are left out, and whether the crystal can be so doped or so heated isn't calculated.", "The remaining notes are on the crystal's structure and ground state.", "The gap in r²SCAN is typically 20 to 30% too narrow, by our tests."], "structure": {"cell": {"a": 10.126, "b": 5.737, "c": 5.126}, "sites": [["Y", "4a", 0, 0.1934, 0], ["Al", "8b", 0.1756, 0.3348, 0.4737], ["N", "4a", 0, 0.2114, 0.5281], ["N", "8b", 0.1942, 0.3622, 0.1092]], "relaxed_in": "r²SCAN", "starting_structure": "a calculated one from the Materials Project"}, "values": {"net_doping_per_cm3": [1e+18, 1e+19, 1e+20, 1e+21], "seebeck_coefficient_microvolt_per_K": {"300 K": [543, 347, 172, 78], "600 K": [678, 480, 291, 142], "900 K": [762, 564, 369, 195]}, "seebeck_coefficient_with_scattering_by_density_of_states_microvolt_per_K": {"300 K": [473, 277, 100, 1], "600 K": [576, 378, 187, 37], "900 K": [651, 453, 257, 84]}, "seebeck_coefficient_by_axis_microvolt_per_K": {"a": {"300 K": [561, 365, 192, 73], "600 K": [692, 495, 303, 143], "900 K": [777, 579, 384, 208]}, "b": {"300 K": [552, 356, 183, 87], "600 K": [691, 493, 303, 146], "900 K": [763, 565, 369, 188]}, "c": {"300 K": [527, 331, 151, 70], "600 K": [655, 458, 270, 135], "900 K": [750, 552, 358, 192]}}, "conductivity_over_relaxation_time_1e18_per_ohm_m_s": {"300 K": [0.019, 0.19, 1.8, 14], "600 K": [0.015, 0.15, 1.4, 11], "900 K": [0.011, 0.11, 1.0, 8.9]}, "conductivity_over_relaxation_time_by_axis_1e18_per_ohm_m_s": {"a": {"300 K": [0.013, 0.13, 1.3, 12], "600 K": [0.011, 0.11, 1.1, 9.4], "900 K": [0.0088, 0.088, 0.87, 7.6]}, "b": {"300 K": [0.02, 0.2, 1.9, 17], "600 K": [0.017, 0.16, 1.6, 14], "900 K": [0.012, 0.12, 1.2, 11]}, "c": {"300 K": [0.026, 0.26, 2.3, 12], "600 K": [0.017, 0.17, 1.5, 11], "900 K": [0.011, 0.11, 1.1, 8.6]}}, "fermi_level_below_the_valence_band_top_eV": {"300 K": [-0.1, -0.04, 0.04, 0.17], "600 K": [-0.27, -0.15, -0.02, 0.13], "900 K": [-0.48, -0.3, -0.12, 0.08]}, "conductivity_mass_in_electron_masses": {"300 K": [1.4, 1.5, 1.5, 2.1], "600 K": [1.9, 1.9, 2.0, 2.5], "900 K": [2.6, 2.6, 2.7, 3.2]}, "seebeck_mass_in_electron_masses": {"300 K": [1.5, 1.5, 1.6, 2.7], "600 K": [2.1, 2.1, 2.2, 2.8], "900 K": [2.7, 2.7, 2.7, 3.1]}, "highest_power_factor_over_relaxation_time_1e10_W_per_m_K2_s": {"300 K": 8.3, "600 K": 22, "900 K": 34}, "doping_at_that_power_factor_per_cm3": {"300 K": 1e+21, "600 K": 1e+21, "900 K": 1e+21}, "seebeck_coefficient_at_that_power_factor_microvolt_per_K": {"300 K": 78, "600 K": 142, "900 K": 195}, "with_a_coefficient_of_at_least_100_microvolt_per_K": {"highest_power_factor_over_relaxation_time_1e10_W_per_m_K2_s": {"300 K": 7.6}, "doping_at_that_power_factor_per_cm3": {"300 K": 5e+20}, "seebeck_coefficient_at_that_power_factor_microvolt_per_K": {"300 K": 101}}, "gap_of_these_bands_eV": 2.64}, "ground_state": {"method": "r²SCAN", "program": "dft", "energy_above_hull_meV_per_atom": 99, "magnetic_order": "none"}, "notes_on_the_results": {"notes": ["The bands have a gap of 2.64 eV, against a gap of 2.64 eV without spin–orbit coupling.", "Within 0.3 eV of their top, the valence bands have maxima at the zone-boundary point k = (1, 0, 0) (one valley), at the zone-boundary point k = (1, 0, 0) (one valley, 0.10 eV lower) and at Γ (one valley, 0.19 eV lower). Here k is in the reciprocal axes of the conventional cell. Valleys with a barrier of under 15 meV between them count as one.", "The highest power factor is sought among the dopings of 10¹⁷ to 10²¹ per cm³ that give the coefficient the carriers' own sign, and leave the Fermi level within 0.5 eV of the gap. At 300, 600 and 900 K it is still rising at one of those limits. At 300 K its coefficient is under 100 μV/K in size, so the carriers' own conduction of heat would leave a poor thermoelectric."]}, "run_times": {"this_property": ["r²SCAN+SOC single point with band energies, 3 runs (12 atoms, 72 k-points): from 9 s (bands at 31 k-points) to 18 s (bands at 96 k-points) on 16 vCPUs (AMD EPYC), summing to 41 s.", "BoltzTraP2, band interpolation and Boltzmann transport (12 atoms, 18 bands, 149 irreducible k-points): 9 s on 4 vCPUs (AMD EPYC).", "BoltzTraP2, band interpolation and search for valleys (12 atoms, 18 bands, 149 irreducible k-points): 4 s on 4 vCPUs (AMD EPYC).", "Together these used 12 vCPU-minutes."]}}